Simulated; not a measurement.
{"formula": "Ca3MgZn8", "space_group": "R3m", "property": "Bader charges", "method": {"name": "r²SCAN, with Bader's analysis of the density", "program": "our DFT code", "known_error": "In our tests on over 100 crystals, our DFT code's and VASP's mean charges of an element differed by 0.01 e in the median, and by about 0.3 e at most, in perchlorates, where our DFT code's match a calculation with all the electrons."}, "notes": ["A Bader charge is not an oxidation state: in a salt it's usually smaller, and in an alloy it also counts how the atoms share the space.", "Our own script averages the atoms' charges, and gives any maximum of the density on a bond between two like atoms of a non-metal or metalloid to those atoms.", "Electrons between the atoms, as in an electride, count as an atom's unless the density has a maximum there."], "values": {"mean_charges_e": {"Ca": 1.29, "Mg": 1.43, "Zn": -0.66}, "mean_basin_volumes_Å3": {"Ca": 14.2, "Mg": 8.4, "Zn": 21.8}}, "structure": {"cell": {"a": 5.421, "c": 26.524}, "sites": [["Ca", "3a", 0, 0, 0], ["Ca", "3a", 0, 0, 0.1253], ["Ca", "3a", 0, 0, 0.5031], ["Mg", "3a", 0, 0, 0.6282], ["Zn", "3a", 0, 0, 0.3135], ["Zn", "3a", 0, 0, 0.8144], ["Zn", "9b", 0.166, 0.834, 0.8977], ["Zn", "9b", 0.1672, 0.8328, 0.3958]], "relaxed_in": "r²SCAN", "starting_structure": "a calculated one from the Alexandria database"}, "ground_state": {"method": "r²SCAN", "program": "our DFT code", "energy_above_hull_meV_per_atom": 40, "magnetic_order": "none"}, "run_times": {"this_property": ["Our DFT code, r²SCAN single point with Bader charges (12 atoms, 500 k-points): 45 s on 4 vCPUs (AMD EPYC)."]}}